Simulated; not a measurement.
{"formula": "Ti7MoN8", "space_group": "Fm-3m", "property": "surface energy and work function", "of": {"face": "(1 1 0)", "terminations": ["Ti4N4, with Ti3MoN4 at 1.50 Å beneath it as cut", "Ti3MoN4, with Ti4N4 at 1.50 Å beneath it as cut"]}, "method": {"name": "r²SCAN on a slab", "program": "dft", "known_error": "In our r²SCAN tests, work functions were 0.2 eV too low on average and up to 0.7 (37 faces of 16 crystals), and five elements' mean surface energies within 21% of measurement; compounds' are untested."}, "notes": ["The surface stress is rough: in our test on one face of a metal, it went from 0.8 to 1.9 N/m with the mesh and the thickness.", "The slab's two sides differ, so its energy and stress are their means, and any pair of numbers is in the order of the terminations.", "The slab is bare and stoichiometric. A learned potential (PET-OMat) chose its cut and starting positions, from which r²SCAN relaxed it, with its middle held. A reconstruction may have been missed, and no other thickness was tried."], "values": {"mean_surface_energy_J_per_m2": 2.79, "work_function_eV": [3.17, 3.26], "mean_tensile_surface_stress_averaged_over_directions_N_per_m": 1.2, "outer_atoms_move_out_from_slab_middle_A": [{"N": 0.0, "Ti": -0.18}, {"Ti": {"least": -0.23, "greatest": -0.13}, "Mo": -0.23, "N": -0.04}]}, "structure": {"cell": {"a": 8.484}, "sites": [["Ti", "4a", 0, 0, 0], ["Ti", "24d", 0, 0.25, 0.25], ["Mo", "4b", 0.5, 0.5, 0.5], ["N", "8c", 0.25, 0.25, 0.25], ["N", "24e", 0.2448, 0, 0]], "relaxed_in": "r²SCAN", "starting_structure": "an ordered model of a disordered alloy, made by putting other elements into a structure from the Materials Project or the Crystallography Open Database and relaxing it with the learned potential PET-OMat", "slab": {"atoms": 64, "thickness_A": 12.0, "surface_cell": {"a": 6.0, "b": 8.48, "gamma": 90.0}}}, "ground_state": {"method": "r²SCAN", "program": "dft", "energy_above_hull_meV_per_atom": 29, "magnetic_order": "none"}, "notes_on_the_results": {"notes": ["The cut breaks 35.4 Ti–Ti (3.00 Å), 27.5 Ti–N (2.08 to 2.12 Å), 11.8 Ti–Mo (3.00 Å) and 3.9 Mo–N (2.16 Å) bonds per nm², for the two new faces together.", "Another cut of this face gives 2.71 J/m²."]}, "run_times": {"this_property": ["The learned potential PET-OMat, first guess at the structure, which DFT may not use (16 atoms): 12 s on 4 vCPUs (AMD EPYC).", "The learned potential PET-OMat, screening and relaxations of candidate slabs, 4 runs: from 45 s (at most 112 atoms, 1 face) to 96 s (at most 200 atoms, 1 face) on 16 vCPUs, summing to 4.6 min.", "r²SCAN relaxation in a fixed cell, 4 runs (cell with vacuum): from 27 s (48 atoms, 49 k-points, 6 steps) to 1.7 min (48 atoms, 49 k-points, 8 steps) on 16 vCPUs (AMD EPYC), summing to 4.4 min.", "r²SCAN single point, 5 runs: from 24 s (16 atoms, 1,600 k-points) to 93 s (48 atoms, 100 k-points, cell with vacuum) on 16 vCPUs (AMD EPYC), summing to 4.4 min.", "r²SCAN single point, 2 runs (16 atoms): 2.1 min (1,400 k-points) and 2.5 min (1,540 k-points) on 4 vCPUs.", "Together these used 3.9 vCPU-hours.", "These runs were for 4 cuts of its faces together."]}}